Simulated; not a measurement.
{"formula": "Sc3In3ZrSe8", "space_group": "R-3m", "property": "point defect", "of": {"defect": "In on Sc's site"}, "method": {"name": "r²SCAN+rVV10 supercell at one k-point, searched from several starting structures in PBEsol, corrected for its size, and set against HSE06's band edges", "program": "VASP 6.6.1, with our DFT code for the band edges and the permittivity, our DFT code for the search for higher spins, and pydefect 0.10.1 for the correction", "known_error": "This sort of defect wasn't checked systematically, but donors' levels deeper than 0.1 eV were 0.4 eV from measured ones on average, and anion vacancies' 0.6 eV; formation energies were 0.5 eV off for Schottky and Frenkel pairs, nearly all in halides, and a like calculation of neutral oxygen vacancies was 0.8 eV off; those tests had no host whose gap r²SCAN closes."}, "notes": ["Charges from +2 to −2 were calculated, in a supercell of 60 atoms whose images lie 11.7 Å apart. There, at one mean-value k-point, away from Γ, VASP relaxed 15 defect structures with PBEsol, and then, with r²SCAN+rVV10, the best at each charge that the defect held. A relaxation stops, often at its first step in the second functional, once it is predicted to gain under 4 meV more in the first or 8 meV in the second, and that gain is counted. One that runs out of steps may have up to 50 meV left. The size correction (after Kumagai and Oba) uses a static permittivity of 26 to 39 by axis, from our DFT code's perturbation theory with r²SCAN. That functional gives this crystal next to no gap, so the permittivity is a rough one, from a coarse k-mesh that avoids the points of high symmetry, and with the response to a field in HSE06."], "caution": "Some of these results are doubtful; see the notes after them.", "structure": {"cell": {"a": 7.719, "c": 22.773}, "sites": [["Sc", "9d", 0.5, 0, 0.5], ["In", "9e", 0.5, 0, 0], ["Zr", "3b", 0, 0, 0.5], ["Se", "6c", 0, 0, 0.2335], ["Se", "18h", 0.1662, 0.8338, 0.568]], "relaxed_in": "r²SCAN+rVV10", "starting_structure": "a calculated one from the Alexandria database"}, "values": {"host_band_gap_eV": 0.29, "stable_charges": [0, -1, -2], "transition_levels": [{"charges": "0/-1", "above_valence_band_eV": 0.0, "below_conduction_band_eV": 0.29}, {"charges": "-1/-2", "above_valence_band_eV": 0.2, "below_conduction_band_eV": 0.09}], "formation_energy_with_fermi_level_at_valence_band_top_eV": {"0": 0.68, "-1": 0.68, "-2": 0.88}, "formation_energy_with_fermi_level_in_mid_gap_eV": 0.54, "growth_for_these_energies": {"favours_the_defect": "most", "chemical_potentials_from_elements_at_0_K_eV": {"In": 0.0, "Sc": -2.98}, "in_equilibrium_with": ["the phases into which the crystal would decompose, in its place", "elemental In", "solid InSe from the Materials Project", "solid Sc₂Se₃ from the Materials Project"]}, "unpaired_electrons": {"0": 0, "-1": 1, "-2": null}}, "ground_state": {"method": "r²SCAN+rVV10", "program": "our DFT code", "energy_above_hull_meV_per_atom": 26, "magnetic_order": "none"}, "notes_on_the_results": {"notes": ["Aligned by the mean electrostatic potential, HSE06's valence-band top lies 0.07 eV below r²SCAN+rVV10's, and its conduction-band bottom 0.24 eV above r²SCAN+rVV10's, whose bands overlap by 0.02 eV with the supercell's settings. Since its bands meet or nearly do, r²SCAN+rVV10's edges needn't be the same states as HSE06's, so whatever rests on them is rough. Unless it is said below, a deep level stays put while those edges move, so its depth changes by that edge's shift.", "At a charge of 0, it has 6 Se at 2.71 to 2.78 Å, where Sc had 6 Se at 2.71 Å. At a charge of −1, with one unpaired electron and 63% of the atoms' spin on one In and two Zr, it has 6 Se at 2.78 Å, where Sc had 6 Se at 2.71 Å. At a charge of −2, it has 6 Se at 2.80 to 2.86 Å, where Sc had 6 Se at 2.71 Å.", "These energies put the crystal 26 meV per atom above its competing phases of other formulas, which is within the functional's error, so it is taken as level with them, which narrows the chemical potentials' range or fixes them.", "Where a closed shell's last filled and first empty orbitals lay close in energy and were at least partly localised, our DFT code relaxed it in r²SCAN+rVV10 both without spin and as a triplet. For the charge of −2, where they lay 0.24 eV apart, the triplet puts an electron into the conduction band, and so isn't counted as a state of the defect; its total energy is 0.14 eV higher than the closed shell's. With the true, wider gap the defect might hold such a triplet, so the spin at −2 is unsure in r²SCAN+rVV10. No state with opposed spins and no net moment was sought.", "That near the conduction-band bottom, and at so high a charge, (−1/−2) may not lie in the gap at all, given the error of the correction for the cell's size.", "The level (−1/−2) lies inside r²SCAN's own conduction band, and would leave the gap if it moved with that edge to HSE06's. The charge −1 is stable by only 0.10 eV, which is within this method's error, so it may not be stable at all. An electron that might trap itself beside it wasn't sought. Only the nearest neighbours are listed, so longer bonds may be left out.", "The remaining notes are on the crystal's structure and ground state.", "The ground state's bands, in r²SCAN+rVV10, touch or overlap only slightly, and that functional can close a real gap."]}, "run_times": {"this_property": ["Our DFT code, r²SCAN single point, 2 runs (15 atoms): 10 s (25 k-points) and 17 s (100 k-points) on 4 vCPUs (AMD EPYC).", "Our DFT code, r²SCAN single point (15 atoms, 245 k-points): 9 s on 16 vCPUs (AMD EPYC).", "Our DFT code, r²SCAN single point with band energies, 2 runs (15 atoms, 4×4×4 k-mesh): 11 s (bands at 51 k-points) and 30 s (bands at 249 k-points) on 16 vCPUs (AMD EPYC).", "Our DFT code, r²SCAN single point with band energies, 2 runs (15 atoms, 4×4×4 k-mesh): 16 s (bands at 7 k-points) and 23 s (bands at 17 k-points) on 4 vCPUs (AMD EPYC).", "Our DFT code, HSE06 single point with band energies, 2 runs (15 atoms, 50 k-points): 2.0 min (bands at 1 k-point) and 4.1 min (bands at 3 k-points) on 16 vCPUs.", "Our DFT code, r²SCAN single point with band energies (15 atoms, 4×4×4 k-mesh, bands at 4 k-points): 20 s on 4 vCPUs (Intel Xeon).", "Our DFT code, r²SCAN DFPT permittivity and Born charges with their ground state (15 atoms, 25 k-points): 6.4 min on 16 vCPUs (Intel Xeon).", "Our DFT code, HSE06 DFPT permittivity and Born charges with their ground state (15 atoms, 25 k-points): 63 min on 32 vCPUs (Intel Xeon).", "Our DFT code, r²SCAN DFPT Γ-point phonons with their ground state (15 atoms, 25 k-points): 32 min on 16 vCPUs (Intel Xeon).", "pydefect, finite-size charge corrections, 15 runs: 2 to 4 s each on 4 vCPUs, summing to 41 s.", "Our DFT code, r²SCAN+rVV10 relaxation of a supercell's atoms, to compare its spins, 2 runs (60 atoms, 1 k-point): 3.5 min (3 steps) and 12 min (spin-polarised, 4 steps) on 4 vCPUs (Intel Xeon).", "Its runs, timed or not, include those on the perfect crystal, and any on an element, but not those behind its hull of competing phases."]}}